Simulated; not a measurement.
{"formula": "Y7Pd2Se2", "space_group": "Imm2", "property": "surface energy and work function", "of": {"face": "(1 0 0)", "termination": "Y7Pd2Se2, with Y7Pd2Se2 at 1.94 Å beneath it as cut"}, "method": {"name": "r²SCAN on a slab", "program": "dft", "known_error": "In our r²SCAN tests on four faces of Fe and Ni, work functions were 0.25 to 1.0 eV too low, and Fe's mean surface energy matched measurement; other magnets' are untested."}, "notes": ["The slab was started in the crystal's magnetic order, and no other was tried at the face.", "The surface stress is rough: in our test on one face of a metal, it went from 0.8 to 1.9 N/m with the mesh and the thickness.", "The slab is bare and stoichiometric. A learned potential (PET-OMat) chose its cut and starting positions, from which r²SCAN relaxed it. A reconstruction may have been missed, and no other thickness was tried."], "caution": "The crystal's structure or ground state is in some doubt; see the notes after the results.", "values": {"surface_energy_J_per_m2": 1.13, "work_function_eV": 3.02, "tensile_surface_stress_averaged_over_directions_N_per_m": 1.4, "outer_atoms_move_out_from_slab_middle_A": {"Pd": -0.2, "Se": {"least": -0.15, "greatest": -0.02}, "Y": {"least": -0.15, "greatest": 0.05}}}, "structure": {"cell": {"a": 3.881, "b": 15.317, "c": 9.543}, "sites": [["Y", "2a", 0, 0, 0], ["Y", "4d", 0, 0.1195, 0.4048], ["Y", "4d", 0, 0.3151, 0.6105], ["Y", "4d", 0, 0.3651, 0.2513], ["Pd", "4d", 0, 0.2406, 0.9129], ["Se", "2a", 0, 0, 0.6523], ["Se", "2b", 0, 0.5, 0.7506]], "relaxed_in": "r²SCAN", "starting_structure": "a calculated one, made by putting other elements into a structure from the Materials Project or the Crystallography Open Database and relaxing it with the learned potential PET-OMat", "slab": {"atoms": 66, "thickness_A": 11.6, "surface_cell": {"a": 9.54, "b": 15.32, "gamma": 90.0}}}, "ground_state": {"method": "r²SCAN", "program": "dft", "energy_above_hull_meV_per_atom": 22, "magnetic_order": "ferromagnetic", "kind_of_order_is_decided_in_this_method": false}, "notes_on_the_results": {"notes": ["The cut breaks 15.1 Y–Y (3.56 to 3.88 Å), 8.2 Y–Pd (2.84 to 2.96 Å) and 6.8 Y–Se (2.99 to 3.08 Å) bonds per nm², for the two new faces together.", "The remaining notes are on the crystal's structure and ground state.", "The magnetic order is undecided, since the lowest states are too close to rank with confidence. DFT often gives a metal weak moments that the real one lacks, so this one's may not be real."]}, "run_times": {"this_property": ["The learned potential PET-OMat, first guess at the structure, which DFT may not use (11 atoms): 7 s on 4 vCPUs (AMD EPYC).", "The learned potential PET-OMat, screening and relaxations of candidate slabs, 3 runs (at most 96 atoms): from 27 s (1 face) to 4.4 min (15 faces) on 16 vCPUs, summing to 5.8 min.", "r²SCAN relaxation in a fixed cell, 4 runs (spin-polarised, cell with vacuum): from 5.3 min (22 atoms, 40 k-points, 5 steps) to 17 min (66 atoms, 12 k-points, 7 steps) on 16 vCPUs, summing to 40 min.", "r²SCAN single point, 8 runs (spin-polarised): from 2.4 min (22 atoms, 84 k-points, cell with vacuum) to 11 min (11 atoms, 816 k-points) on 16 vCPUs, summing to 52 min.", "Together these used 26 vCPU-hours.", "These runs were for 4 cuts of its faces together."]}}